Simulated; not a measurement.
{"material": "amorphous Ge₂₅As₁₄Se₆₁", "nominal_atomic_percent": {"As": 14.0, "Ge": 25.0, "Se": 61.0}, "how_its_cells_were_made": "A learned potential (a NEP) cooled 6 melts of about 100 atoms (starting temperature 1200 K) at 0.7 K/ps, under 0.3 GPa, and another, PET-MAD, annealed them. VASP, in r²SCAN+rVV10 without spin, then relaxed each glass's atoms and volume at 0 K. The melts were cooled under a load, which was chosen to bring six trial glasses near their measured densities. So fast a quench leaves more disorder than a real glass has, and the composition may really crystallise or unmix.", "cell": "Number 5 of 6. One cell's values scatter about the glass's.", "atoms_in_the_cell": {"As": 14, "Ge": 25, "Se": 61}, "structure": {"method": "A learned potential's quench, last relaxed in r²SCAN+rVV10 by our DFT code.", "cubic_cell_side_angstrom": 14.302, "positions_angstrom": {"As": [[9.15, 10.65, 8.02], [3.08, 2.33, 2.22], [3.34, 1.08, 9.16], [2.05, 4.63, 2.01], [6.27, 6.37, 12.03], [1.66, 10.58, 11.77], [13.4, 8.98, 13.36], [5.87, 6.45, 9.55], [0.2, 9.89, 1.22], [7.79, 9.31, 12.42], [8.43, 4.55, 3.7], [2.87, 2.25, 5.89], [13.07, 11.21, 6.21], [11.68, 2.36, 11.36]], "Ge": [[4.98, 13.84, 14.24], [4.77, 10.81, 1.71], [12.5, 7.98, 7.96], [1.37, 12.7, 8.29], [0.64, 4.45, 6.63], [3.68, 9.59, 9.19], [8.52, 7.55, 6.87], [8.17, 12.17, 0.38], [6.9, 8.67, 0.33], [4.84, 6.52, 1.26], [13.47, 5.34, 10.02], [12.14, 12.94, 3.68], [1.07, 13.33, 13.92], [10.6, 7.59, 4.57], [2.69, 8.33, 3.61], [7.87, 4.02, 7.23], [6.22, 1.04, 2.39], [9.87, 1.15, 2.18], [8.24, 14.0, 8.89], [9.58, 2.35, 9.98], [5.4, 4.02, 9.85], [5.0, 12.76, 7.94], [14.05, 6.63, 3.82], [12.3, 13.53, 0.31], [13.4, 5.0, 13.61]], "Se": [[9.02, 3.29, 1.66], [10.45, 0.64, 14.18], [6.92, 13.69, 6.89], [11.27, 4.28, 12.73], [11.94, 7.09, 10.22], [3.55, 4.92, 0.09], [12.77, 3.18, 9.35], [4.0, 10.3, 11.42], [14.25, 0.1, 1.38], [1.33, 7.82, 5.43], [8.18, 8.62, 8.93], [1.11, 8.3, 12.22], [0.66, 5.02, 11.88], [10.14, 0.94, 8.12], [10.93, 12.05, 5.49], [10.41, 5.81, 3.05], [0.04, 3.6, 1.02], [8.15, 14.29, 3.34], [13.07, 4.78, 5.32], [8.6, 7.07, 12.01], [5.37, 10.43, 7.79], [5.13, 2.88, 3.47], [3.64, 10.43, 3.88], [7.33, 10.29, 2.03], [1.37, 14.3, 10.05], [6.11, 12.1, 13.16], [14.29, 12.28, 4.24], [9.12, 3.02, 5.47], [4.47, 8.63, 0.2], [9.15, 4.57, 9.15], [12.54, 7.04, 0.21], [6.68, 4.02, 11.89], [3.02, 13.24, 6.63], [1.68, 1.46, 3.94], [4.43, 6.66, 3.55], [7.19, 6.37, 1.01], [2.0, 11.15, 0.07], [6.41, 1.44, 0.07], [8.68, 8.96, 4.98], [1.4, 10.3, 8.74], [2.76, 4.66, 5.62], [3.45, 2.9, 10.72], [11.46, 10.22, 8.52], [0.8, 5.98, 8.44], [13.48, 13.11, 7.69], [6.85, 5.97, 6.32], [4.61, 13.53, 2.31], [11.83, 1.03, 3.52], [2.95, 0.24, 13.11], [10.67, 6.49, 6.75], [4.82, 13.63, 10.1], [11.41, 11.81, 1.69], [12.51, 8.74, 4.02], [3.61, 7.2, 9.18], [1.51, 7.94, 1.53], [8.69, 11.97, 9.99], [13.4, 12.88, 12.58], [7.7, 1.08, 10.75], [5.97, 2.74, 7.89], [0.9, 2.18, 7.31], [9.57, 10.55, 13.35]]}}, "density": {"method": "The volume that VASP's r²SCAN+rVV10 gave after the learned potential's quench.", "known_error": "It was about 4% under the measured density in 32 chalcogenide glasses and films.", "g_per_cm3": 4.36}, "thermal_conductivity": {"method": "Calculated by the harmonic theory of Allen and Feldman, in r²SCAN+rVV10 without spin, by our plane-wave PAW DFT code. That relaxed the cell's atoms again at its volume, to 0.003 eV/Å, and found its force constants by perturbation theory, at 300 eV and Γ. They were interpolated to 4×4×4 wavevectors, with the long-ranged forces of the Born charges. A mode's diffusivity sums its couplings to the others by the heat flux, and we gave that sum's delta function a Gaussian's standard deviation of 0.41 meV, which is four spacings of the lower half of the modes. The modes have Bose–Einstein statistics, and the structure is frozen at every temperature. Anharmonicity, the long free paths of sound waves, any electrons' heat and a film's interfaces are left out.", "known_error": "It usually reads low, and it failed its check on changes. For about 35 chalcogenide glasses and films at room temperature, it gave a median of about 0.75 of the measured value, and 0.6 to 1.15 for eight in ten. Most bulk selenides read about 0.7, as did Ge₂Sb₂Te₅, the best-measured film, while one laboratory's films and two Te-rich glasses mostly read high. It followed the changes among bulk Ge–Ga–Se glasses, but among like tellurides it did worse than assuming none. Other temperatures are unchecked, and many such glasses soften or crystallise below 600 K.", "at_300_k_w_per_m_k": 0.159, "along_x_y_and_z_at_300_k_w_per_m_k": [0.156, 0.194, 0.127], "by_temperature_w_per_m_k": {"100 K": 0.14, "150 K": 0.15, "200 K": 0.155, "250 K": 0.157, "300 K": 0.159, "400 K": 0.16, "500 K": 0.161, "600 K": 0.162}}, "dielectric_response": {"method": "Perturbation theory in r²SCAN+rVV10 by our DFT code, on one shifted k-point, with the ions' part from the harmonic modes at Γ. One soft mode can dominate that part in a cell.", "known_error": "These weren't checked against measurements, and defect levels in a quenched cell's gap can inflate them. In 99 chalcogenide cells the electronic constant was a median 6% above that of a method in VASP, and the static one 9%.", "electronic_dielectric_constant": 7.23, "static_dielectric_constant": 10.2, "mean_born_charges_e": {"As": 1.46, "Ge": 2.35, "Se": -1.3}}, "run_times": ["r²SCAN+rVV10 relaxation, perturbation theory with a field and Allen–Feldman sums in our DFT code (100 atoms): 1,113 s on 16 vCPUs (AMD EPYC)."]}